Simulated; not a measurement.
{"formula": "SrIn2P2", "space_group": "P6_3/mmc", "property": "Seebeck coefficient against doping and temperature", "of": {"carriers": "holes"}, "method": {"name": "Boltzmann equation at a constant relaxation time, on HSE06's bands with spin–orbit coupling, as our own script fitted them to its levels and r²SCAN's", "program": "The DFT code and BoltzTraP2 26.3.1", "known_error": "In our tests on 16 doped crystals with gaps under 1 eV in r²SCAN, it missed 66 measured coefficients by 20 μV/K in the median, and nine in ten by under 70. Our checks add no k-points between the lines that a note describes, so a value can occasionally be off by several times what they show, above all where many bands cross near an edge, as in a supercell."}, "notes": ["Each mass is that of one parabolic band with as many holes and the same conductivity or Seebeck coefficient.", "The values without an axis are for grains of all orientations side by side.", "While one sign of carrier conducts, the coefficient depends on how the relaxation time changes with energy, and not on its length. The second set of values has scattering in proportion to the density of states, which in doped crystals missed measurements by more, nearly always falling short, and sometimes had the wrong sign.", "The highest power factor is sought among the dopings of 10¹⁷ to 10²¹ per cm³ that give the coefficient the carriers' own sign, and leave the Fermi level within 0.5 eV of the gap.", "Doping only moves the Fermi level in the static crystal's bands, which is crude at 10²¹ per cm³. Phonon drag and polarons are left out, and whether the crystal can be so doped or so heated isn't calculated."], "caution": "The crystal's structure or ground state is in some doubt; see the notes after the results.", "values": {"net_doping_per_cm3": [1e+18, 1e+19, 1e+20, 1e+21], "seebeck_coefficient_microvolt_per_K": {"300 K": [331, 150, 44, null], "600 K": [424, 233, 85, null], "900 K": [480, 287, 121, null]}, "seebeck_coefficient_with_scattering_by_density_of_states_microvolt_per_K": {"300 K": [282, 106, 18, null], "600 K": [367, 178, 40, null], "900 K": [418, 226, 65, null]}, "seebeck_coefficient_by_axis_microvolt_per_K": {"a": {"300 K": [341, 160, 50, null], "600 K": [439, 247, 96, null], "900 K": [495, 304, 135, null]}, "c": {"300 K": [328, 147, null, null], "600 K": [419, 228, 80, null], "900 K": [475, 281, 115, null]}}, "conductivity_over_relaxation_time_1e18_per_ohm_m_s": {"300 K": [0.14, 1.3, 9.9, null], "600 K": [0.12, 1.2, 9.6, null], "900 K": [0.11, 1.1, 9.0, null]}, "conductivity_over_relaxation_time_by_axis_1e18_per_ohm_m_s": {"a": {"300 K": [0.047, 0.47, 4.3, null], "600 K": [0.045, 0.45, 4.2, null], "900 K": [0.044, 0.43, 4.0, null]}, "c": {"300 K": [0.33, 3.1, 21, null], "600 K": [0.28, 2.7, 20, null], "900 K": [0.24, 2.4, 19, null]}}, "undoped_seebeck_coefficient_microvolt_per_K": {"600 K": -146, "900 K": -32}, "undoped_seebeck_coefficient_with_scattering_by_density_of_states_microvolt_per_K": {"600 K": -603, "900 K": -204}, "undoped_seebeck_coefficient_by_axis_microvolt_per_K": {"a": {"600 K": -623, "900 K": -455}, "c": {"600 K": 285, "900 K": 386}}, "undoped_conductivity_over_relaxation_time_1e18_per_ohm_m_s": {"600 K": 9.7e-05, "900 K": 0.006}, "undoped_conductivity_over_relaxation_time_by_axis_1e18_per_ohm_m_s": {"a": {"600 K": 6.9e-05, "900 K": 0.0045}, "c": {"600 K": 0.00015, "900 K": 0.0091}}, "undoped_carriers_of_each_sign_per_cm3": {"600 K": 330000000000000.0, "900 K": 2.8e+16}, "fermi_level_below_the_valence_band_top_eV": {"300 K": [-0.03, 0.04, 0.23, null], "600 K": [-0.13, 0.0, 0.22, null], "900 K": [-0.25, -0.06, 0.19, null]}, "conductivity_mass_in_electron_masses": {"300 K": [0.2, 0.21, 0.28, null], "600 K": [0.23, 0.24, 0.29, null], "900 K": [0.26, 0.26, 0.31, null]}, "seebeck_mass_in_electron_masses": {"300 K": [0.28, 0.28, 0.32, null], "600 K": [0.29, 0.29, 0.32, null], "900 K": [0.3, 0.31, 0.33, null]}, "highest_power_factor_over_relaxation_time_1e10_W_per_m_K2_s": {"300 K": 3.0, "600 K": 7.8, "900 K": 13}, "doping_at_that_power_factor_per_cm3": {"300 K": 1e+19, "600 K": 3e+19, "900 K": 7e+19}, "seebeck_coefficient_at_that_power_factor_microvolt_per_K": {"300 K": 140, "600 K": 144, "900 K": 144}, "gap_of_these_bands_eV": 1.03}, "structure": {"cell": {"a": 4.105, "c": 17.855}, "sites": [["Sr", "2a", 0, 0, 0], ["In", "4f", "1/3", "2/3", 0.1722], ["P", "4f", "1/3", "2/3", 0.6087]], "relaxed_in": "r²SCAN+rVV10", "starting_structure": "a measured one from the Crystallography Open Database"}, "ground_state": {"method": "r²SCAN+rVV10", "program": "dft", "energy_above_hull_meV_per_atom": 0, "magnetic_order": "none"}, "notes_on_the_results": {"notes": ["The bands are r²SCAN's, corrected by a fit to HSE06's own levels at 43 k-points. Near the edges the fit misses a point that is left out of it by about 5 meV, on average.", "The bands have a gap of 1.03 eV, against a gap of 0.81 eV in r²SCAN with spin–orbit coupling.", "The sums count the calculated bands' states within 1.2 eV of the band edges, with BoltzTraP2's limit on the Fermi function's argument (fd._FD_XMAX) set to 60. For the second set, our script finds the mean squared velocity at each energy in bins of 0.005 meV, on up to eight randomly shifted k-meshes.", "BoltzTraP2 interpolated the bands from 164 k-points that symmetry leaves distinct, and misses further points near the edges by about 1 meV. The crystal's lattice planes lie up to 17.9 Å apart, so each k-point near a band edge was put on a line of 12 across the zone, at right angles to those planes. As a check, the sums were repeated with lines of half as many, and with a Fourier series that is smoother from one line to the next, each time with other random shifts. That changes the given tables of Seebeck coefficients and conductivities by 5% or less, with a coefficient's size taken as at least 86 μV/K and at most 500. Any that it changes by over 5%, or doesn't give, is null, as is an axis's coefficient wherever its conductivity is. So is any mass or power factor that rests on one, or itself changes by over 10%, or whose best doping isn't settled.", "The undoped values hang on the gap, and the coefficient above all on the assumption that electrons and holes have the same relaxation time. At 600 and 900 K they hold only for a perfect crystal, since a real one's defects can outnumber so few carriers. At 300 K so few carriers cross the gap that they aren't given.", "A Seebeck coefficient is also null where the Fermi level would lie over 0.5 eV beyond the gap, which wasn't calculated.", "The remaining notes are on the crystal's structure and ground state.", "Learned potentials relaxed some other structures of this formula and put them higher, and DFT didn't calculate them, so one may still be lower.", "At its size, the gap in r²SCAN+rVV10 is typically 20 to 40% too narrow, by our tests, and can be under half the real one."]}, "run_times": {"this_property": ["r²SCAN single point, 2 runs (10 atoms): 7 s (72 k-points) and 9 s (243 k-points) on 4 vCPUs (AMD EPYC).", "r²SCAN single point with band energies, 2 runs (10 atoms, 128 k-points): 9 s (bands at 13 k-points) and 19 s (bands at 66 k-points) on 4 vCPUs (AMD EPYC).", "r²SCAN+SOC single point with band energies, 6 runs (10 atoms, 98 k-points): from 9 s (bands at 3 k-points) to 32 s (bands at 98 k-points) on 16 vCPUs, summing to 1.9 min.", "Gaussian-process model of a hybrid's correction to the bands, 3 runs: 1 s each on 4 vCPUs (AMD EPYC), summing to 3 s.", "HSE06+SOC single point with band energies, 2 runs (10 atoms, 16 k-points, light settings): 2.3 min (bands at 17 k-points) and 2.5 min (bands at 22 k-points) on 16 vCPUs (AMD EPYC).", "BoltzTraP2, band interpolation and Boltzmann transport, 3 runs (10 atoms, 10 bands): from 17 s (164 irreducible k-points) to 20 s (116 irreducible k-points) on 4 vCPUs (AMD EPYC), summing to 57 s.", "Together these used 1.9 vCPU-hours."]}}